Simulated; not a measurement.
{"formula": "NbAs", "space_group": "I4_1md", "property": "dilute substitutional solute", "of": {"solute": "Cr"}, "method": {"name": "r²SCAN supercell, relaxed in a fixed cell and corrected for its strain", "program": "our DFT code", "known_error": "In pure non-magnetic metals, plain r²SCAN missed 22 measured heats of solution by 0.13 eV on average and up to 0.5, 32 changes of volume by 0.6 Å³ and up to 3.8, with transition metals' the worst, and 18 bindings with a vacancy by 0.07 eV and up to 0.2, and all three heats at saturation were 0.3 to 0.7 eV too high; no compound was checked."}, "notes": ["One atom of Cr took the place of one of Nb or As in a supercell of 48 atoms that repeats every 9.8 Å, and the atoms were relaxed in the fixed cell. Each of two unlike sites was calculated.", "No site between the atoms was calculated. Each relaxation kept its starting symmetry, so a lower form with less would have been missed. Zero-point motion and the entropy of vibrations are left out."], "caution": "Some of these results are doubtful; see the notes after them.", "structure": {"cell": {"a": 3.458, "c": 11.763}, "sites": [["Nb", "4a", 0, 0, 0], ["As", "4a", 0, 0, 0.4178]], "relaxed_in": "r²SCAN", "starting_structure": "a measured one from the Crystallography Open Database"}, "values": {"replaces": "Nb", "heat_of_solution_from_its_element_eV": 0.56, "chemical_potential_of_the_replaced_atom_for_that_heat_from_its_element_eV": -1.35, "heat_of_solution_at_saturation_eV": 1.13, "change_of_volume_Å3_per_solute_atom": -2.1, "solute_moment_μB": 2.8}, "ground_state": {"method": "r²SCAN", "program": "our DFT code", "energy_above_hull_meV_per_atom": 0, "magnetic_order": "none"}, "notes_on_the_results": {"notes": ["Its heat of solution on Nb is 0.56 eV, counted from antiferromagnetic bcc Cr (space group Im-3m). That is for the growth of the host that favours the solute most, with a chemical potential, counted from the element at 0 K, of −1.35 eV for Nb, in equilibrium with solid NbAs₂ from the Materials Project. It would be 3.78 eV on As, in the growth that favours each. So those differences aren't site preferences. In a growth in which the host is poorest in Nb, the Cr prefers the site of Nb to that of As by 4.23 eV. In a growth in which the host is poorest in As, the Cr prefers the site of Nb to that of As by 2.21 eV. At saturation the heat on Nb is 1.13 eV, with chemical potentials, counted from the elements at 0 K, of −0.57 eV for Cr and −1.35 eV for Nb, in equilibrium with solid CrAs from the Materials Project. The higher that is, the less dissolves. r²SCAN puts the magnetic metal Cr too low in energy beside many of its compounds, so a heat that is counted from it may be some tenths of an eV too high, above all where the solute loses its moment.", "Relaxing moves the nearest atoms: 6 As by 0.03 Å inwards on average. By the cell's stress and the host's bulk modulus, each atom of Cr would shrink the crystal by 2.1 Å³, or 12% of a mean atom's volume. The Cr has a moment of 2.75 μB. A real solute's may fluctuate or be screened, which this calculation can't show, and its size and heat depend on it. The cell has a net moment of 1.19 μB, along the solute's. The host's largest moments, up to 0.12 μB, are on 4 Nb at 3.4 Å from the solute's site.", "Only the neutral solute was calculated. The host's bands only touch or overlap slightly, so the real crystal may have a gap, and a charged solute may then cost less.", "The remaining notes are on the crystal's structure and ground state.", "Only estimates put some other structures of this formula higher, so one may still be lower. They rest partly on a stored DFT result in ABINIT's r²SCAN, shifted by a fit to the scale of our DFT code's r²SCAN, and partly on a structure that a learned potential relaxed, and DFT didn't.", "The ground state's bands, in r²SCAN, touch or overlap only slightly, and that functional can close a real gap."]}, "run_times": {"this_property": ["Choice of a supercell: 3 s on 16 vCPUs (AMD EPYC).", "Our DFT code, r²SCAN single point, 7 runs: from 20 s (4 atoms, 2,304 k-points) to 6.5 min (48 atoms, 192 k-points, spin-polarised) on 16 vCPUs (AMD EPYC), summing to 15 min.", "Our DFT code, r²SCAN relaxation in a fixed cell, 6 runs (48 atoms, 3×3×3 k-mesh): from 43 s (4 steps) to 3.0 min (spin-polarised, 6 steps) on 16 vCPUs (AMD EPYC), summing to 8.3 min.", "Together these used 6.2 vCPU-hours.", "Its runs, timed or not, include those on the perfect crystal, but not any shared ones behind its elements' energies and its competing phases."]}}